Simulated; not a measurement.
{"material": "amorphous Ge₄₇Te₅₃ oxide", "family": "optical oxide films and glasses", "design": {"base": "Te", "second": "Ge", "second_percent": 47, "third": null, "third_percent": 0, "fourth": null, "fourth_percent": 0}, "nominal_atomic_percent": {"Ge": 15.67, "O": 66.67, "Te": 17.67}, "method": "One cell of this glass, which learned potentials quenched from the melt and DFT then relaxed. One cell's values scatter about the glass's. Springs kept the hot anions from pairing. So fast a quench leaves more disorder than a real glass has, and the composition may really crystallise or unmix. VASP then calculated the cells in r²SCAN+rVV10 at one k-point, without spin. A cell counts as relaxed if no force is over 0.15 eV/Å. A learned potential proposes how the ions follow a strain or a field, and directions in which it slides are pinned. That can leave one cell's modulus a fifth too high. The moduli are Voigt's averages, an upper bound. Neighbours are counted within 1.32 times the cation's usual distance to its three nearest anions, and their means are over the cations. The mean bond length averages each kind of bond's median. The formation energy is from the elements' crystals and molecules, whose runs had their own cutoff and k-meshes, with no correction. The electrons' responses are plain r²SCAN's. The spectrum is of independent electrons on a finer mesh, with the empty bands raised by HSE06's shift. Tauc's line is fitted where α is 30,000 to 200,000 per cm, and no gap is given where it ends well below the cells' lowest transitions. The index is at 633 nm, from ε∞ in a finite field, with that spectrum's dispersion.", "check_against_measurements": {"summary": "Against measurements on dense films and bulk glasses of oxides and oxynitrides, this method's mean error, and its root-mean-square error in a change, were: density 1% low and 5% (45 cases); Young's modulus 18% low and 21% (29 cases); index 1% high and 3% (34 cases); dielectric constant κ 3% low and 37% (76 cases); Tauc gap 13% low and 23% (31 cases, and 1 with no value). Over amorphous materials of all sorts, they were 1% high and 2% for 50 bond lengths, and 1% high and 13% for 53 coordination numbers. No formation energy or thermal conductivity was compared.", "properties": {"density": {"bar": "met", "least_change_taken_as_resolved": "12%"}, "Young's modulus": {"bar": "missed, with an error in a change of 21% (23% among films), against a bar of 11% and 64% for predicting no change", "least_change_taken_as_resolved": "26%"}, "refractive index": {"bar": "missed, with an error in a change of 4.1% among films, against a bar of 3.5% and 19% for predicting no change", "least_change_taken_as_resolved": "7%"}, "dielectric constant κ": {"bar": "missed, with an error in a change of 37% (45% among films), against a bar of 15% and 90% for predicting no change", "least_change_taken_as_resolved": "57%"}, "Tauc gap": {"bar": "missed, with an error in a change of 23%, against a bar of 9% and 39% for predicting no change", "least_change_taken_as_resolved": "26%"}, "mean bond length": {"bar": "missed, with an error in a change of 2.7% among films, against a bar of 2% and 22% for predicting no change", "least_change_taken_as_resolved": "4%"}, "mean coordination number": {"bar": "missed, with an error in a change of 13% (15% among films), against a bar of 10% and 69% for predicting no change", "least_change_taken_as_resolved": "17%"}}}, "atoms_in_the_cell": {"Ge": 16, "O": 68, "Te": 18}, "density_g_per_cm3": 5.024, "youngs_modulus_gpa": 47.79, "mean_coordination": 4.324, "mean_bond_length_angstrom": 1.874, "formation_energy_ev_per_atom": -1.368, "static_dielectric_constant": 17.069, "refractive_index": 1.989, "tauc_gap_ev": 3.746, "bulk_modulus_gpa": 32.799, "shear_modulus_gpa": 19.007, "electronic_dielectric_constant": 3.773, "hse06_gap_between_levels_at_gamma_ev": 3.43, "failures": [], "structure_from_the_learned_potential": {"cubic_cell_side_angstrom": 11.348, "positions_angstrom": {"Ge": [[5.693, 10.878, 1.479], [0.274, 3.035, 7.954], [10.799, 6.694, 7.366], [1.663, 2.848, 0.524], [2.361, 9.392, 2.037], [6.307, 2.426, 6.277], [6.19, 9.859, 9.926], [6.525, 5.704, 6.834], [11.182, 0.857, 10.196], [9.44, 1.966, 5.905], [4.6, 1.354, 4.076], [2.956, 3.949, 3.213], [3.425, 7.095, 3.376], [8.567, 8.028, 5.779], [6.209, 2.233, 0.253], [1.598, 4.715, 5.86]], "O": [[9.364, 10.31, 2.724], [6.83, 5.392, 8.526], [10.448, 11.272, 0.333], [0.119, 5.682, 6.108], [3.035, 8.689, 9.812], [5.04, 1.794, 7.326], [4.717, 10.707, 9.475], [1.303, 3.12, 6.57], [5.147, 0.884, 0.424], [8.789, 0.729, 4.661], [7.202, 10.722, 8.773], [2.621, 7.588, 1.862], [10.518, 5.015, 2.601], [5.854, 8.105, 9.696], [6.288, 4.157, 6.043], [3.525, 6.305, 9.286], [10.403, 6.252, 10.719], [9.281, 9.075, 9.666], [6.747, 10.101, 0.178], [7.474, 8.872, 4.493], [9.861, 3.183, 4.705], [9.688, 7.938, 4.266], [5.119, 7.43, 3.928], [10.363, 2.497, 10.314], [7.058, 0.569, 2.272], [0.027, 2.457, 1.662], [3.705, 0.438, 5.316], [10.162, 8.178, 6.708], [5.992, 9.335, 2.402], [3.874, 9.962, 0.829], [9.45, 5.857, 8.085], [2.983, 5.232, 6.762], [7.886, 1.864, 6.81], [3.361, 9.158, 3.566], [9.941, 2.951, 7.498], [0.678, 9.138, 2.949], [0.615, 4.499, 8.872], [6.194, 1.594, 4.747], [5.176, 5.408, 10.909], [1.352, 10.458, 5.33], [2.735, 2.861, 1.878], [1.394, 1.371, 10.996], [7.801, 5.618, 0.632], [9.544, 0.522, 9.238], [0.668, 1.385, 8.529], [1.543, 4.355, 4.152], [6.005, 3.349, 1.554], [3.982, 2.964, 4.213], [0.624, 7.17, 8.577], [7.943, 6.458, 3.159], [2.68, 0.014, 7.71], [0.625, 4.379, 0.311], [5.716, 2.907, 10.057], [4.628, 0.123, 2.884], [2.577, 6.95, 4.943], [10.891, 0.859, 6.064], [7.928, 1.892, 11.277], [7.725, 8.842, 7.139], [7.856, 6.395, 5.915], [7.958, 4.003, 3.079], [1.445, 9.581, 0.428], [2.869, 3.684, 10.645], [2.015, 11.227, 2.536], [5.18, 6.801, 6.686], [8.728, 4.237, 10.07], [4.021, 9.089, 6.203], [0.351, 10.425, 9.678], [3.761, 5.422, 2.807]], "Te": [[4.446, 11.205, 6.977], [5.194, 9.348, 4.212], [9.303, 4.992, 4.099], [8.893, 10.107, 8.119], [8.42, 8.362, 2.873], [4.337, 7.302, 10.672], [0.761, 11.098, 7.072], [10.845, 9.499, 11.144], [3.324, 7.275, 6.745], [4.365, 4.235, 9.598], [6.665, 5.155, 2.019], [0.506, 10.891, 3.608], [8.572, 2.332, 9.453], [8.831, 0.782, 2.764], [10.238, 3.827, 1.052], [8.375, 6.027, 9.705], [2.975, 10.46, 10.493], [0.815, 5.948, 10.12]]}}, "structure_relaxed_by_dft": {"cubic_cell_side_angstrom": 11.454, "positions_angstrom": {"Ge": [[5.966, 11.041, 1.55], [0.214, 3.059, 7.993], [10.886, 6.772, 7.394], [1.654, 2.937, 0.458], [2.43, 9.412, 2.082], [6.347, 2.495, 6.323], [6.23, 9.96, 10.109], [6.601, 5.812, 6.872], [11.25, 0.883, 10.292], [9.498, 1.974, 5.98], [4.706, 1.315, 4.142], [2.951, 3.933, 3.264], [3.534, 7.098, 3.46], [8.67, 8.133, 5.817], [6.226, 2.324, 0.314], [1.568, 4.768, 5.92]], "O": [[9.562, 10.414, 2.804], [6.881, 5.569, 8.588], [10.58, 11.408, 0.367], [0.074, 5.732, 6.132], [3.031, 8.781, 9.913], [5.075, 1.868, 7.3], [4.724, 10.805, 9.782], [1.266, 3.17, 6.62], [5.264, 0.896, 0.549], [8.868, 0.689, 4.752], [7.196, 10.762, 8.868], [2.669, 7.582, 1.972], [10.596, 4.951, 2.648], [5.894, 8.198, 9.905], [6.435, 4.251, 6.102], [3.64, 6.428, 9.256], [10.504, 6.365, 10.699], [9.332, 9.163, 9.719], [6.932, 10.275, 0.195], [7.631, 8.949, 4.452], [9.894, 3.167, 4.718], [9.847, 7.979, 4.335], [5.256, 7.478, 3.874], [10.399, 2.516, 10.436], [7.289, 0.572, 2.336], [0.082, 2.501, 1.643], [4.0, 0.202, 5.332], [10.255, 8.278, 6.771], [6.136, 9.414, 2.375], [3.848, 9.963, 0.87], [9.486, 5.977, 8.092], [2.918, 5.311, 6.888], [7.923, 1.863, 6.839], [3.494, 9.212, 3.602], [9.984, 2.968, 7.538], [0.782, 9.264, 3.066], [0.497, 4.517, 8.94], [6.263, 1.89, 4.662], [5.091, 5.445, 11.014], [1.431, 10.676, 5.389], [2.779, 3.056, 1.771], [1.379, 1.452, 11.036], [7.795, 5.423, 0.602], [9.549, 0.538, 9.411], [0.557, 1.401, 8.592], [1.553, 4.453, 4.196], [5.982, 3.391, 1.658], [3.656, 2.69, 4.262], [0.648, 7.181, 8.59], [8.134, 6.522, 3.069], [2.609, 0.162, 7.688], [0.549, 4.45, 0.275], [5.634, 2.928, 10.226], [4.861, 0.032, 2.975], [2.712, 7.072, 5.048], [11.02, 0.917, 6.103], [7.952, 2.013, 11.407], [7.804, 8.976, 7.147], [7.897, 6.524, 5.916], [8.002, 4.047, 3.13], [1.399, 9.583, 0.473], [2.796, 3.789, 10.635], [2.16, 11.291, 2.553], [5.192, 6.855, 6.671], [8.845, 4.295, 10.028], [4.055, 9.307, 6.566], [0.316, 10.545, 9.801], [3.892, 5.378, 3.035]], "Te": [[4.408, 11.178, 7.107], [5.335, 9.397, 4.128], [9.372, 4.973, 4.127], [8.904, 10.214, 8.22], [8.656, 8.401, 2.912], [4.324, 7.364, 10.737], [0.749, 11.247, 7.123], [10.943, 9.636, 11.269], [3.358, 7.301, 6.878], [4.367, 4.273, 9.675], [6.728, 5.182, 2.066], [0.659, 11.04, 3.639], [8.618, 2.337, 9.586], [9.044, 0.765, 2.881], [10.334, 3.817, 1.063], [8.474, 6.077, 9.734], [2.985, 10.513, 10.684], [0.789, 5.974, 10.14]]}}, "run_times": ["melt and quench on the learned potential PET-MAD-S 1.6 (with VASP's single points, to correct its pressure), 6 runs (102 atoms): 8,258 to 15,627 s each on 4 vCPUs (AMD EPYC).", "r²SCAN+rVV10 relaxation in VASP, 6 runs (102 atoms): 640 to 2,807 s each on 16 vCPUs (AMD EPYC, Intel Xeon).", "r²SCAN response to a field in VASP, 4 runs (102 atoms): 1,119 to 2,877 s each on 16 vCPUs (AMD EPYC, Intel Xeon).", "r²SCAN+rVV10 force constants in VASP, 4 runs (102 atoms): 1,050 to 1,765 s each on 16 vCPUs (AMD EPYC).", "r²SCAN+rVV10 elastic constants in VASP, 6 runs (102 atoms): 1,983 to 2,851 s each on 16 vCPUs (AMD EPYC).", "HSE06 levels in VASP, 4 runs (102 atoms): 351 to 477 s each on 16 vCPUs (AMD EPYC).", "r²SCAN optical spectrum in VASP, 4 runs (102 atoms): 703 to 1,427 s each on 16 vCPUs (AMD EPYC, Intel Xeon)."]}